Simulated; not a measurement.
{"formula": "SrAg2SiS4", "space_group": "I222", "property": "elastic stiffness", "method": {"name": "r²SCAN, from the stresses under strains of about 1% with the atoms relaxed, at 0 K", "program": "dft", "known_error": "In our tests of r²SCAN on semiconductors and insulators without moments, the bulk modulus was typically 6% from the measured one (167 crystals), and the shear modulus 4%, mostly too high (57)."}, "notes": ["The constants are the independent ones, in Voigt's notation, with x along a and y in the plane of a and b.", "The first three moduli are a polycrystal's, as Hill's means of Reuss's and Voigt's bounds, and they give the sound speeds and the Debye temperature. The hydrostatic bulk modulus is a single crystal's, in the limit of zero pressure. The minimum conductivity is Cahill's estimate of what vibrations alone would carry in the same solid fully disordered, at high temperature, and isn't the crystal's.", "An elastically stable crystal can still have unstable vibrations.", "The remaining notes are on the crystal's structure and ground state.", "r²SCAN puts Cu's and Ag's filled d levels too high, so such a compound's gap is typically 0.6 to 1.1 eV too narrow, and can close."], "values": {"bulk_modulus_GPa": 51.3, "shear_modulus_GPa": 19.6, "young_modulus_GPa": 52.1, "poisson_ratio": 0.33, "elastically_stable": true, "elastic_constants_GPa": {"C11": 110, "C12": 48.7, "C13": 41.2, "C22": 62.6, "C23": 35.2, "C33": 62.3, "C44": 21.8, "C55": 21.5, "C66": 21.0}, "density_g_per_cm3": 4.34, "hydrostatic_bulk_modulus_GPa": 48.6, "bulk_modulus_bounds_GPa": [48.6, 53.9], "shear_modulus_bounds_GPa": [19.0, 20.2], "universal_anisotropy_index": 0.43, "bulk_over_shear_modulus": 2.62, "young_moduli_along_x_y_z_GPa": [68.0, 34.9, 39.9], "linear_compressibilities_along_x_y_z_per_TPa": [1.17, 9.49, 9.92], "longitudinal_sound_speed_km_per_s": 4.22, "transverse_sound_speed_km_per_s": 2.13, "mean_sound_speed_km_per_s": 2.38, "debye_temperature_K": 253, "minimum_lattice_thermal_conductivity_W_per_m_K": 0.6}, "measured": ["Measured on Ag2SrSiS4 (tetragonal, I-42m): density 4.379 g/cm³ (X-ray density)."], "structure": {"cell": {"a": 6.747, "b": 6.841, "c": 7.626}, "sites": [["Ag", "4i", 0, 0, 0.2966], ["Sr", "2b", 0.5, 0, 0], ["Si", "2d", 0, 0.5, 0], ["S", "8k", 0.1827, 0.3164, 0.8422]], "relaxed_in": "r²SCAN", "starting_structure": "a calculated one, made by putting other elements into a structure from the Materials Project or the Crystallography Open Database and relaxing it with the learned potential PET-OMat"}, "ground_state": {"method": "r²SCAN", "program": "dft", "energy_above_hull_meV_per_atom": 0, "magnetic_order": "none"}, "run_times": {"this_property": ["r²SCAN relaxation in a fixed cell for the elastic constants, 6 runs (8 atoms, 108 k-points): from 12 s (5 steps) to 23 s (6 steps) on 16 vCPUs (AMD EPYC), summing to 96 s.", "r²SCAN relaxation in a fixed cell for the elastic constants (8 atoms, 108 k-points, 1 step): 12 s on 4 vCPUs (AMD EPYC).", "Together these used 26 vCPU-minutes."]}}